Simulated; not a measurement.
{"formula": "C8H2O4Cl4", "space_group": "P2_1/c", "property": "band gap", "method": {"name": "HSE06, without phonons or spin–orbit coupling, but for the values that name the coupling", "program": "dft", "known_error": "In our tests on crystals of molecules or rare-gas atoms, HSE06's gap was 2 to 4.6 eV narrower than our G₀W₀'s and 3.8 narrower than one measured band gap, though 0.3 above one edge of absorption."}, "notes": ["Coordinates of k are in the reciprocal axes of the conventional cell."], "caution": "The crystal's structure or ground state is in some doubt; see the notes after the results.", "values": {"band_gap_eV": 4.14, "gap_type": "indirect", "valence_top_at": "Γ", "conduction_bottom_at": "zone-boundary point k = (0.5, 0.5, −0.5)", "least_direct_gap_eV": 4.27, "least_direct_gap_at": "Γ", "band_gap_with_spin_orbit_eV": 4.14}, "structure": {"cell": {"a": 5.561, "b": 7.096, "c": 12.695, "beta": 104.28}, "sites": [["C", "4e", 0.0019, 0.1411, 0.0772], ["C", "4e", 0.0034, 0.2103, 0.6614], ["C", "4e", 0.1962, 0.6274, 0.5145], ["C", "4e", 0.1975, 0.0132, 0.0916], ["H", "4e", 0.0088, 0.558, 0.1827], ["O", "4e", 0.0044, 0.7478, 0.7455], ["O", "4e", 0.015, 0.0393, 0.6254], ["Cl", "4e", 0.4429, 0.7209, 0.0308], ["Cl", "4e", 0.4442, 0.0341, 0.2026]], "relaxed_in": "r²SCAN+rVV10", "starting_structure": "a measured one from the Crystallography Open Database"}, "ground_state": {"method": "r²SCAN+rVV10", "program": "dft", "energy_above_hull_meV_per_atom": 144, "band_gap_eV": 3.33, "magnetic_order": "none"}, "notes_on_the_results": {"notes": ["Spin–orbit coupling doesn't change the gap in r²SCAN on this structure, and so is taken not to change HSE06's.", "The remaining notes are on the crystal's structure and ground state.", "Its volume ends 8% smaller and its cell's a ends 7% shorter than in the measured structure from which it began. The calculation leaves out thermal and zero-point expansion."]}, "run_times": {"this_property": ["HSE06 single point with band energies (36 atoms, 18 k-points, bands at 6 k-points): 22 s on 16 vCPUs (AMD EPYC).", "r²SCAN single point (36 atoms, 24 k-points): 8 s on 4 vCPUs (AMD EPYC).", "r²SCAN single point (36 atoms, 84 k-points): 12 s on 16 vCPUs (AMD EPYC).", "r²SCAN single point with band energies, 2 runs (36 atoms, 24 k-points): 12 s (bands at 30 k-points) and 16 s (bands at 76 k-points) on 16 vCPUs (AMD EPYC).", "r²SCAN+SOC single point with band energies (36 atoms, 24 k-points, with a search for the band edges over many further k-points): 24 s on 16 vCPUs (AMD EPYC).", "Together these used 23 vCPU-minutes.", "Of these, the runs added for a study of the band edges with spin–orbit coupling (methods run: r²SCAN, r²SCAN+SOC) used 18 vCPU-minutes.", "A calculation may also rest on runs that weren't added for it."]}}